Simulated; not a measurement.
{"formula": "PbMgCr2O8", "space_group": "P-3m1", "property": "effective masses", "method": {"name": "r²SCAN without spin–orbit coupling or phonons, as the bare bands' conductivity masses, averaged over each edge's carriers at 300 K", "program": "The DFT code and BoltzTraP2 26.3.1", "known_error": "Without spin–orbit coupling, masses in compounds of Tl, Pb, Bi, Po or At can be far off, and in our tests on two lead chalcogenides were about four times the measured ones or more."}, "notes": ["A carrier's mass is the harmonic mean over directions.", "The distance to the next band is the least at one k-point, among the states within 0.1 eV of the edge.", "Spin–orbit coupling on its heavy atoms can change the masses markedly.", "The remaining notes are on the crystal's structure and ground state.", "In a chromate or an alkali metal's vanadate, the gap in r²SCAN can be too wide, as four were by 15 to 23% in our tests.", "With spin–orbit coupling a gap in r²SCAN is usually too narrow, so it needn't be nearer the real one than the gap without."], "caution": "Some of these results are doubtful; see the notes after them.", "values": {"electron_mass_mₑ": 2.0, "electron_masses_by_direction_mₑ": {"in the ab plane": 1.4, "along c": 8.6}, "electron_density_of_states_mass_mₑ": 3.8, "effective_density_of_conduction_states_at_300_K_per_cm3": 1.8e+20, "conduction_bottom_at": "A", "distance_to_the_next_conduction_band_eV": 0.0, "hole_mass_mₑ": 2.3, "hole_masses_by_direction_mₑ": {"in the ab plane": 1.6, "along c": 15}, "hole_density_of_states_mass_mₑ": 4.1, "effective_density_of_valence_states_at_300_K_per_cm3": 2e+20, "valence_top_at": "Γ", "distance_to_the_next_valence_band_eV": 0.12}, "structure": {"cell": {"a": 5.457, "c": 6.786}, "sites": [["Pb", "1a", 0, 0, 0], ["Mg", "1b", 0, 0, 0.5], ["Cr", "2d", "1/3", "2/3", 0.2308], ["O", "2d", "1/3", "2/3", 0.9932], ["O", "6i", 0.1676, 0.8324, 0.3063]], "relaxed_in": "r²SCAN", "starting_structure": "a calculated one from the Alexandria database"}, "ground_state": {"method": "r²SCAN", "program": "dft", "energy_above_hull_meV_per_atom": 24, "magnetic_order": "none"}, "notes_on_the_results": {"notes": ["Two bands meet at the conduction bottom, to within 5 meV.", "HSE06 puts the valence top at H, so the holes' masses may differ from these."]}, "run_times": {"this_property": ["r²SCAN single point with band energies (12 atoms, 72 k-points, bands at 38 k-points): 13 s on 4 vCPUs (Intel Xeon).", "r²SCAN single point with band energies, 4 runs (12 atoms, 72 k-points): from 6 s (bands at 214 k-points) to 19 s (bands at 320 k-points) on 16 vCPUs, summing to 47 s.", "BoltzTraP2, band interpolation and Boltzmann transport (12 atoms, 9 bands, 464 irreducible k-points): 11 s on 4 vCPUs (AMD EPYC).", "Together these used 14 vCPU-minutes."]}}